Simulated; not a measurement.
{"formula": "Cs2TeS3", "space_group": "P2_1/c", "property": "effective masses", "method": {"name": "r²SCAN+rVV10 without spin–orbit coupling or phonons, as the bare bands' conductivity masses, averaged over each edge's carriers at 300 K", "program": "The DFT code and BoltzTraP2 26.3.1"}, "notes": ["A carrier's mass is the harmonic mean over directions.", "The distance to the next band is the least at one k-point, among the states within 0.1 eV of the edge.", "A density-of-states mass gives the effective density of states at 300 K, and can lie under the conductivity mass where a band isn't parabolic.", "Spin–orbit coupling on its heavy atoms can change the masses markedly.", "Coordinates of k are in the reciprocal axes of the conventional cell.", "The remaining notes are on the crystal's structure and ground state.", "The gap in r²SCAN+rVV10 is typically 20 to 30% too narrow, by our tests."], "caution": "Some of these results are doubtful; see the notes after them.", "values": {"electron_mass_mₑ": 3.2, "electron_masses_by_direction_mₑ": {"along b": 1.9, "at 19° from the normal to the bc plane": 3.3, "at 19° from c": 9.0}, "electron_density_of_states_mass_mₑ": 4.4, "effective_density_of_conduction_states_at_300_K_per_cm3": 2.3e+20, "conduction_bottom_at": "near k = (0.5, 0.17, 0)", "distance_to_the_next_conduction_band_eV": 0.0, "hole_mass_mₑ": 6.7, "hole_masses_by_direction_mₑ": {"at 3° from a": 3.9, "at 3° from the normal to the ab plane": 9.7, "along b": 11}, "hole_density_of_states_mass_mₑ": 4.9, "effective_density_of_valence_states_at_300_K_per_cm3": 2.7e+20, "valence_top_at": "Γ", "distance_to_the_next_valence_band_eV": 0.0}, "structure": {"cell": {"a": 9.943, "b": 12.606, "c": 16.916, "beta": 124.8}, "sites": [["Cs", "4e", 0.1132, 0.1463, 0.0907], ["Cs", "4e", 0.1783, 0.1338, 0.8546], ["Cs", "4e", 0.1952, 0.587, 0.128], ["Cs", "4e", 0.3786, 0.7255, 0.417], ["Te", "4e", 0.2128, 0.03, 0.3873], ["Te", "4e", 0.4594, 0.6137, 0.7041], ["S", "4e", -0.0014, 0.6173, 0.2507], ["S", "4e", 0.073, 0.6172, 0.8933], ["S", "4e", 0.2012, 0.6379, 0.6758], ["S", "4e", 0.2552, 0.1391, 0.5128], ["S", "4e", 0.408, 0.5108, 0.5733], ["S", "4e", 0.4606, 0.2228, 0.3232]], "relaxed_in": "r²SCAN+rVV10", "starting_structure": "a calculated one from the Materials Project"}, "ground_state": {"method": "r²SCAN+rVV10", "program": "dft", "energy_above_hull_meV_per_atom": 0, "magnetic_order": "none"}, "notes_on_the_results": {"on_the_method": {"known_error": "We have no test on bands as narrow as its electrons' and holes', whose masses depend strongly on the functional, and whose real carriers often hop as small polarons."}}, "run_times": {"this_property": ["r²SCAN+rVV10 single point with band energies, 7 runs (48 atoms, 8 k-points): from 14 s (bands at 1 k-point) to 5.9 min (bands at 320 k-points) on 16 vCPUs (AMD EPYC), summing to 21 min.", "BoltzTraP2, band interpolation and Boltzmann transport (48 atoms, 29 bands, 488 irreducible k-points): 11 s on 4 vCPUs (AMD EPYC).", "Together these used 5.5 vCPU-hours."]}}